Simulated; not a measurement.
{"material": "amorphous Hf₂₈La₂₆Si₂₃Ta₂₃ oxide", "family": "amorphous high-κ oxides", "design": {"base": "Hf", "second": "La", "second_percent": 26, "third": "Si", "third_percent": 23, "fourth": "Ta", "fourth_percent": 23, "nitrogen": 0}, "nominal_atomic_percent": {"Hf": 9.38, "La": 8.71, "O": 66.5, "Si": 7.71, "Ta": 7.71}, "method": "One cell of this glass, which learned potentials quenched from the melt and DFT then relaxed. One cell's values scatter about the glass's. Springs kept the hot anions from pairing. So fast a quench leaves more disorder than a real glass has, and the composition may really crystallise or unmix. VASP then calculated the cells in r²SCAN+rVV10 at one k-point, without spin. A cell counts as relaxed if no force is over 0.15 eV/Å. A learned potential proposes how the ions follow a strain or a field, and directions in which it slides are pinned. That can leave one cell's modulus a fifth too high. The moduli are Voigt's averages, an upper bound. Neighbours are counted within 1.32 times the cation's usual distance to its three nearest anions, and their means are over the cations. The mean bond length averages each kind of bond's median. The formation energy is from the elements' crystals and molecules, whose runs had their own cutoff and k-meshes, with no correction. The electrons' responses are plain r²SCAN's. The spectrum is of independent electrons on a finer mesh, with the empty bands raised by HSE06's shift. Tauc's line is fitted where α is 30,000 to 200,000 per cm, and no gap is given where it ends well below the cells' lowest transitions. The index is at 633 nm, from ε∞ in a finite field, with that spectrum's dispersion.", "check_against_measurements": {"summary": "Against measurements on dense films and bulk glasses of oxides and oxynitrides, this method's mean error, and its root-mean-square error in a change, were: density 1% low and 5% (45 cases); Young's modulus 18% low and 21% (29 cases); index 1% high and 3% (34 cases); dielectric constant κ 3% low and 37% (76 cases); Tauc gap 13% low and 23% (31 cases, and 1 with no value). Over amorphous materials of all sorts, they were 1% high and 2% for 50 bond lengths, and 1% high and 13% for 53 coordination numbers. No formation energy or thermal conductivity was compared.", "properties": {"density": {"bar": "met", "least_change_taken_as_resolved": "12%"}, "Young's modulus": {"bar": "missed, with an error in a change of 21% (23% among films), against a bar of 11% and 64% for predicting no change", "least_change_taken_as_resolved": "26%"}, "refractive index": {"bar": "missed, with an error in a change of 4.1% among films, against a bar of 3.5% and 19% for predicting no change", "least_change_taken_as_resolved": "7%"}, "dielectric constant κ": {"bar": "missed, with an error in a change of 37% (45% among films), against a bar of 15% and 90% for predicting no change", "least_change_taken_as_resolved": "57%"}, "Tauc gap": {"bar": "missed, with an error in a change of 23%, against a bar of 9% and 39% for predicting no change", "least_change_taken_as_resolved": "26%"}, "mean bond length": {"bar": "missed, with an error in a change of 2.7% among films, against a bar of 2% and 22% for predicting no change", "least_change_taken_as_resolved": "4%"}, "mean coordination number": {"bar": "missed, with an error in a change of 13% (15% among films), against a bar of 10% and 69% for predicting no change", "least_change_taken_as_resolved": "17%"}}}, "atoms_in_the_cell": {"Hf": 9, "La": 9, "O": 65, "Si": 8, "Ta": 7}, "density_g_per_cm3": 6.658, "youngs_modulus_gpa": 86.805, "mean_coordination": 5.909, "mean_bond_length_angstrom": 2.138, "formation_energy_ev_per_atom": -3.424, "bulk_modulus_gpa": 71.351, "shear_modulus_gpa": 33.458, "failures": [], "structure_from_the_learned_potential": {"cubic_cell_side_angstrom": 11.08, "positions_angstrom": {"Hf": [[8.769, 1.926, 10.869], [3.669, 9.904, 6.141], [5.94, 3.42, 3.249], [5.063, 9.139, 10.004], [3.972, 2.091, 5.638], [2.098, 9.022, 0.86], [8.854, 7.551, 6.671], [3.544, 3.747, 8.425], [1.555, 7.685, 7.191]], "La": [[1.78, 0.225, 8.807], [10.515, 7.408, 3.479], [6.5, 7.643, 4.296], [0.45, 4.197, 6.471], [1.358, 5.775, 10.276], [3.791, 5.687, 5.443], [9.24, 0.666, 6.976], [4.236, 0.879, 0.858], [2.149, 4.132, 2.768]], "O": [[6.269, 1.42, 2.651], [9.279, 3.357, 1.119], [8.565, 5.801, 2.67], [8.24, 6.641, 8.55], [5.189, 9.463, 7.93], [9.549, 8.222, 10.093], [8.106, 0.332, 4.96], [0.444, 0.318, 3.583], [6.383, 5.055, 4.572], [7.026, 4.339, 7.386], [9.162, 5.554, 5.824], [5.537, 0.182, 9.855], [4.59, 5.34, 7.625], [1.577, 5.295, 4.788], [2.736, 10.595, 2.196], [9.035, 8.538, 1.949], [5.008, 2.517, 7.616], [10.721, 1.958, 10.274], [1.198, 3.74, 0.616], [11.023, 5.275, 2.632], [4.156, 3.701, 4.129], [2.205, 9.91, 4.807], [4.269, 7.194, 3.366], [6.736, 2.425, 10.816], [5.942, 9.701, 5.587], [10.631, 10.223, 8.515], [10.859, 7.686, 6.302], [8.649, 8.077, 4.793], [6.082, 2.27, 5.072], [8.162, 1.677, 8.955], [4.216, 5.543, 1.336], [10.229, 5.546, 9.805], [0.8, 7.895, 9.082], [0.927, 9.01, 2.669], [6.337, 7.071, 1.852], [6.656, 0.461, 7.409], [8.661, 0.262, 0.839], [2.787, 3.514, 6.564], [0.575, 9.772, 10.847], [1.651, 3.093, 9.101], [6.739, 9.263, 0.043], [8.007, 9.341, 7.325], [9.126, 2.93, 6.324], [8.124, 6.346, 0.108], [2.323, 9.491, 7.645], [2.132, 1.36, 10.995], [10.945, 2.883, 3.746], [5.469, 7.308, 9.382], [3.243, 0.672, 6.934], [6.623, 4.531, 1.501], [4.198, 8.244, 0.829], [6.679, 9.927, 2.947], [4.475, 3.045, 1.601], [3.265, 9.979, 10.409], [2.245, 2.076, 4.293], [3.313, 7.816, 6.103], [0.306, 1.548, 6.054], [1.622, 7.159, 0.917], [1.804, 5.765, 7.733], [6.716, 6.991, 6.602], [6.302, 4.843, 9.859], [4.473, 2.602, 9.987], [4.466, 0.319, 4.673], [8.141, 3.421, 3.801], [3.631, 4.911, 10.109]], "Si": [[1.12, 2.563, 10.608], [0.701, 1.629, 4.498], [6.514, 9.944, 7.125], [7.468, 5.931, 1.487], [9.1, 6.642, 9.943], [4.635, 7.021, 1.808], [1.629, 10.291, 3.378], [10.861, 9.061, 9.627]], "Ta": [[6.409, 0.424, 4.275], [9.647, 4.006, 2.767], [7.828, 9.773, 1.442], [6.164, 1.702, 8.997], [6.249, 6.018, 8.259], [7.87, 4.186, 5.759], [5.084, 4.162, 0.056]]}}, "structure_relaxed_by_dft": {"cubic_cell_side_angstrom": 11.035, "positions_angstrom": {"Hf": [[8.697, 1.898, 10.815], [3.673, 9.853, 6.115], [5.908, 3.396, 3.221], [4.995, 9.122, 9.916], [3.944, 2.087, 5.612], [2.078, 9.011, 0.88], [8.859, 7.509, 6.692], [3.457, 3.79, 8.346], [1.631, 7.614, 7.272]], "La": [[1.778, 0.245, 8.744], [10.573, 7.339, 3.465], [6.63, 7.576, 4.219], [0.389, 4.25, 6.523], [1.365, 5.748, 10.321], [3.781, 5.693, 5.362], [9.213, 0.64, 6.963], [4.226, 0.889, 0.822], [2.094, 4.075, 2.782]], "O": [[6.223, 1.418, 2.615], [9.196, 3.308, 1.131], [8.492, 5.775, 2.738], [8.132, 6.656, 8.554], [5.184, 9.441, 7.847], [9.577, 8.119, 10.048], [8.091, 0.314, 4.926], [0.378, 0.331, 3.608], [6.328, 5.025, 4.584], [6.999, 4.287, 7.461], [9.088, 5.518, 5.847], [5.483, 0.205, 9.765], [4.591, 5.286, 7.517], [1.498, 5.354, 4.773], [2.703, 10.604, 2.203], [8.996, 8.431, 1.939], [4.934, 2.535, 7.518], [10.637, 1.91, 10.225], [1.126, 3.709, 0.627], [10.957, 5.236, 2.574], [4.118, 3.675, 4.096], [2.162, 9.896, 4.824], [4.365, 7.214, 3.362], [6.677, 2.494, 10.716], [5.971, 9.633, 5.507], [10.629, 10.118, 8.458], [10.866, 7.523, 6.458], [8.752, 8.066, 4.822], [6.065, 2.262, 5.045], [8.112, 1.631, 8.903], [4.206, 5.548, 1.333], [10.255, 5.499, 9.481], [0.952, 7.888, 9.188], [0.918, 9.004, 2.679], [6.368, 7.066, 1.735], [6.604, 0.487, 7.303], [8.585, 0.232, 0.819], [2.706, 3.506, 6.489], [0.53, 9.781, 10.871], [1.575, 3.108, 9.05], [6.707, 9.193, 10.975], [8.0, 9.317, 7.301], [9.051, 2.895, 6.312], [8.308, 6.151, 0.143], [2.392, 9.43, 7.667], [2.122, 1.378, 10.927], [10.882, 2.905, 3.788], [5.237, 7.293, 9.24], [3.213, 0.665, 6.901], [6.598, 4.506, 1.508], [4.178, 8.248, 0.828], [6.656, 9.885, 2.873], [4.436, 3.041, 1.582], [3.226, 9.975, 10.377], [2.218, 2.039, 4.257], [3.291, 7.785, 6.071], [0.306, 1.569, 6.091], [1.597, 7.137, 1.013], [1.919, 5.692, 7.806], [6.703, 6.965, 6.548], [6.271, 4.995, 9.897], [4.443, 2.63, 9.881], [4.458, 0.304, 4.674], [8.08, 3.39, 3.815], [3.578, 4.899, 10.072]], "Si": [[1.069, 2.548, 10.552], [0.668, 1.64, 4.523], [6.514, 9.911, 7.049], [7.482, 5.881, 1.466], [9.118, 6.547, 9.848], [4.657, 7.025, 1.786], [1.601, 10.293, 3.391], [10.868, 9.016, 9.631]], "Ta": [[6.392, 0.4, 4.242], [9.567, 3.979, 2.774], [7.795, 9.66, 1.372], [6.109, 1.725, 8.895], [6.19, 6.03, 8.217], [7.777, 4.148, 5.784], [5.058, 4.16, 0.044]]}}, "run_times": ["melt and quench on the learned potential PET-MAD-S 1.6 (with VASP's single points, to correct its pressure), 6 runs (96 to 99 atoms): 5,484 to 6,469 s each on 4 vCPUs (AMD EPYC).", "r²SCAN+rVV10 relaxation in VASP, 6 runs (96 to 99 atoms): 451 to 2,777 s each on 16 vCPUs (AMD EPYC, Intel Xeon).", "r²SCAN response to a field in VASP, 4 runs (98 to 99 atoms): 1,423 to 3,649 s each on 16 vCPUs (AMD EPYC, Intel Xeon).", "r²SCAN+rVV10 force constants in VASP, 4 runs (98 to 99 atoms): 744 to 1,564 s each on 16 vCPUs (AMD EPYC, Intel Xeon).", "r²SCAN+rVV10 elastic constants in VASP, 6 runs (96 to 99 atoms): 755 to 6,567 s each on 16 vCPUs (AMD EPYC, Intel Xeon).", "HSE06 levels in VASP, 4 runs (98 to 99 atoms): 221 to 335 s each on 16 vCPUs (AMD EPYC).", "r²SCAN optical spectrum in VASP, 4 runs (98 to 99 atoms): 553 to 999 s each on 16 vCPUs (AMD EPYC, Intel Xeon)."]}